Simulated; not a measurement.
{"formula": "UPdSn", "space_group": "P6_3/mmc", "property": "magnetic ground state among collinear orders", "method": {"name": "r²SCAN", "program": "dft", "known_error": "On compounds of Ce, Yb and the actinides in our tests, it told rightly whether a magnet has a net moment or is an antiferromagnet in 29 of 41, and gave moments to 30 of 43 that have no magnetic order."}, "notes": ["The moments are spins alone, and a site's is that within a sphere whose radius is about 0.4 of its atom's shortest bond.", "The values with spin–orbit coupling rest on a further run, with no atom moved and the spins started along c. All the others leave it out.", "A partly filled 5f shell has several states in r²SCAN, and a calculation can end in one that is up to 0.1 eV per atom above the lowest, with another gap and another ranking of the magnetic orders. In our tests, r²SCAN's volumes for metals with moments on uranium ran from 4% too small to 7% too large.", "The moments on uranium are the spins alone, without the orbital moment, which opposes the spin and is usually as large or larger. The real moments on uranium, and their order, may be quite different, and in many such metals they vanish.", "The fillings of the 5f orbitals in these states weren't compared, so some of the difference between them may not be a coupling of the spins.", "DFT can miss strong correlation in the 5f bands of uranium, so the real states at the Fermi level may be quite different.", "r²SCAN can give a metal moments that are too large, or that the real one lacks, and can choose the wrong order."], "caution": "Some of these results are doubtful; see the notes after them.", "structure": {"cell": {"a": 4.948, "c": 5.916}, "sites": [["U", "2a", 0, 0, 0], ["Pd", "2c", "1/3", "2/3", 0.25], ["Sn", "2d", "1/3", "2/3", 0.75]], "relaxed_in": "r²SCAN", "starting_structure": "a calculated one from the Materials Project"}, "values": {"magnetic_order": "antiferromagnetic", "kind_of_order_is_decided_in_this_method": true, "net_moment_μB_per_formula_unit": 0.0, "site_moments_μB": {"U": [2.49, -2.49]}, "with_spin_orbit": {"sizes_of_spin_moments_μB": {"U": 2.34}}, "without_it_on_the_same_k_points": {"sizes_of_spin_moments_μB": {"U": 2.49}}, "list_of_orders": [{"order": "the ground state's order (spins opposed in none of the U–U pairs at 2.94 Å and 2/3 at 4.96 Å)", "energy_meV_per_magnetic_atom": -26}, {"order": "spins opposed in none of the U–U pairs at 2.94 Å and 1/3 at 4.96 Å", "energy_meV_per_magnetic_atom": -21}, {"order": "parallel spins", "energy_meV_per_magnetic_atom": 0}, {"order": "spins opposed in half of the U–U pairs at 2.94 Å and 2/3 at 4.96 Å", "energy_meV_per_magnetic_atom": 79}, {"order": "spins opposed in all of the U–U pairs at 2.94 Å and 2/3 at 4.96 Å", "energy_meV_per_magnetic_atom": 217}]}, "ground_state": {"method": "r²SCAN", "program": "dft", "energy_above_hull_meV_per_atom": 0}, "notes_on_the_results": {"notes": ["By their coarse meshes of k-points, the list's energies can be several meV off.", "Spins are parallel out to 2.96 Å, and opposed in 2/3 of the U–U pairs at 4.95 Å and in 2/3 at 5.77 Å. The spins form alternating (100) layers, 4.3 Å apart.", "This is the lowest state found from eight collinear starts. The list's distances and energies, per U, are from rougher runs with fewer k-points, on the structure relaxed from parallel spins. With the two compared states relaxed and with the full k-points, this state lies 27 meV per U below parallel spins. The list leaves out further states, from +120 up."]}}